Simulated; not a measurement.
{"material": "amorphous Si₅₉Ge₂₄Al₁₇ oxide", "nominal_atomic_percent": {"Al": 5.83, "Ge": 8.23, "O": 65.69, "Si": 20.24}, "how_its_cells_were_made": "The learned potential PET-MAD-S 1.6 cooled 6 melts of about 99 atoms (starting temperature 3800 to 4400 K) at 84 to 96 K/ps, with its pressure corrected to DFT's, to 45% of their starting temperature, and then to 300 K in a few ps. VASP, in r²SCAN+rVV10 without spin, then relaxed each glass's atoms and volume at 0 K. Springs kept the hot anions from pairing. So fast a quench leaves more disorder than a real glass has, and the composition may really crystallise or unmix.", "cell": "Number 1 of 6. One cell's values scatter about the glass's.", "atoms_in_the_cell": {"Al": 6, "Ge": 8, "O": 65, "Si": 20}, "structure": {"method": "A learned potential's quench, last relaxed in r²SCAN+rVV10 by our DFT code.", "cubic_cell_side_angstrom": 11.152, "positions_angstrom": {"Al": [[0.35, 7.0, 3.06], [9.97, 0.25, 10.16], [10.97, 5.24, 8.08], [0.52, 1.68, 4.01], [6.02, 8.3, 0.62], [10.17, 2.86, 9.34]], "Ge": [[3.25, 9.13, 1.69], [7.03, 9.57, 3.31], [7.14, 1.43, 9.71], [5.53, 8.76, 5.83], [5.88, 6.44, 9.3], [8.99, 7.87, 1.52], [7.86, 4.18, 8.28], [5.36, 5.25, 0.97]], "O": [[7.51, 8.9, 1.64], [9.89, 9.13, 8.96], [3.74, 4.94, 1.59], [6.78, 0.07, 3.08], [9.61, 4.09, 8.04], [10.91, 10.41, 6.93], [10.28, 1.29, 8.45], [7.44, 5.78, 8.75], [2.82, 6.05, 6.02], [10.45, 10.38, 0.35], [4.68, 4.48, 6.41], [4.72, 6.55, 8.01], [1.46, 8.1, 6.9], [3.1, 3.12, 10.24], [0.58, 3.91, 9.25], [4.54, 0.2, 4.19], [5.23, 5.19, 10.36], [10.43, 5.51, 3.45], [8.36, 8.85, 4.25], [8.49, 6.27, 4.92], [2.94, 9.47, 3.34], [8.35, 2.3, 1.54], [5.67, 8.74, 4.07], [5.63, 1.91, 10.45], [9.14, 7.61, 10.98], [1.12, 7.29, 4.5], [10.53, 8.14, 2.25], [1.96, 0.8, 3.73], [2.71, 4.92, 8.32], [1.58, 1.03, 7.7], [11.05, 1.58, 5.68], [10.61, 1.41, 2.59], [2.01, 5.46, 10.82], [8.35, 6.39, 2.22], [2.69, 7.46, 1.4], [9.52, 8.12, 6.49], [8.33, 10.31, 7.27], [4.81, 9.44, 1.07], [5.71, 10.17, 6.84], [10.29, 1.92, 10.93], [2.5, 10.38, 5.69], [6.89, 7.75, 6.3], [7.19, 0.58, 5.41], [8.16, 2.95, 9.59], [10.6, 3.77, 1.47], [0.97, 10.87, 9.8], [8.21, 4.06, 3.46], [6.73, 1.06, 8.06], [4.64, 2.69, 8.16], [8.21, 0.24, 10.28], [1.23, 5.61, 2.16], [5.75, 6.83, 1.48], [2.81, 9.81, 8.21], [6.49, 4.05, 1.41], [5.23, 2.02, 5.62], [0.59, 8.31, 10.61], [2.04, 10.07, 0.86], [6.18, 7.94, 10.08], [3.48, 0.71, 9.55], [6.25, 2.37, 3.38], [10.58, 6.52, 9.1], [0.3, 5.7, 6.53], [3.95, 8.3, 6.23], [0.91, 3.39, 3.75], [6.98, 3.5, 6.99]], "Si": [[0.76, 9.85, 11.11], [2.53, 5.89, 1.14], [3.75, 5.51, 7.2], [8.76, 5.55, 3.53], [10.35, 7.85, 9.9], [8.29, 7.77, 5.49], [2.67, 9.17, 6.73], [2.15, 4.31, 9.69], [4.24, 2.12, 9.6], [0.08, 0.84, 7.08], [1.37, 6.76, 5.97], [3.01, 10.87, 4.22], [5.95, 1.07, 4.35], [9.68, 9.47, 7.38], [0.26, 4.35, 2.72], [2.24, 0.04, 8.8], [7.29, 3.13, 2.46], [5.39, 3.08, 6.76], [9.97, 2.23, 1.41], [7.0, 11.14, 6.89]]}}, "density": {"method": "The volume that VASP's r²SCAN+rVV10 gave after the learned potential's quench.", "known_error": "It was 4% from the measured density (root mean square) in 45 oxide glasses and dense films.", "g_per_cm3": 2.81}, "thermal_conductivity": {"method": "Calculated by the harmonic theory of Allen and Feldman, in r²SCAN+rVV10 without spin, by our plane-wave PAW DFT code. That relaxed the cell's atoms again at its volume, to 0.003 eV/Å, and found its force constants by perturbation theory, at 500 eV and Γ. They were interpolated to 4×4×4 wavevectors, with the long-ranged forces of the Born charges. A mode's diffusivity sums its couplings to the others by the heat flux, and we gave that sum's delta function a Gaussian's standard deviation of 1.5 meV, which is four spacings of the lower half of the modes. The modes have Bose–Einstein statistics, and the structure is frozen at every temperature. Anharmonicity, the long free paths of sound waves, any electrons' heat and a film's interfaces are left out.", "known_error": "It usually reads low, and it failed its check on films. For about 55 bulk oxide glasses at room temperature, it gave a median 0.8 of the measured value, and 0.65 to 1.1 for eight in ten. About a quarter of those were measured as diffusivities, which we multiplied by our own heat capacities. For 19 oxide and nitride films the median was 0.8 too, but that range was 0.5 to 1.6, and it predicted the changes between one laboratory's films no better than assuming none. In–Zn and In–Ga–Zn oxides read 0.45 to 0.75, and no oxide of Hf or Zr could be checked. Other temperatures are nearly unchecked, and the cold values can be much lower still, as Si₃N₄'s was at 100 K.", "at_300_k_w_per_m_k": 0.796, "along_x_y_and_z_at_300_k_w_per_m_k": [0.855, 0.795, 0.737], "by_temperature_w_per_m_k": {"100 K": 0.421, "150 K": 0.571, "200 K": 0.671, "250 K": 0.743, "300 K": 0.796, "400 K": 0.867, "500 K": 0.911, "600 K": 0.94}}, "dielectric_response": {"method": "Perturbation theory in r²SCAN+rVV10 by our DFT code, on a shifted 2×2×2 mesh, with the ions' part from the harmonic modes at Γ. One soft mode can dominate that part in a cell.", "known_error": "These weren't themselves checked against measurements. In 356 oxide cells both constants were a median 2% above those of a method in VASP, whose static constant erred by about 25% against measured oxides. That one was 1.6 to 1.8 times too high for five of nine films with much La or Zr, and only 0.4 to 0.6 of the four highest measured constants, those of Nb₂O₅, SrTa₂O₆, LaLuO₃ and a bismuth borate.", "electronic_dielectric_constant": 2.4, "static_dielectric_constant": 5.03, "mean_born_charges_e": {"Al": 2.76, "Ge": 3.12, "O": -1.64, "Si": 3.25}}, "run_times": ["r²SCAN+rVV10 relaxation, perturbation theory with a field and Allen–Feldman sums in our DFT code (99 atoms): 463 s on 16 vCPUs (AMD EPYC)."]}